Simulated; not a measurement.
{"formula": "Y5Mg5Fe4Al12Si6", "space_group": "P4/mmm", "property": "Mössbauer parameters", "of": {"nucleus": "57Fe"}, "method": {"name": "r²SCAN", "program": "dft", "known_error": ""}, "notes": ["The parameters are for atoms at rest. Velocities are for the γ ray of 14.41 keV. The splitting has the sign of eQVzz, for the excited level's tabulated quadrupole moment Q of +160 mb (Stone, IAEA, INDC(NDS)-0833, 2021).", "The isomer shift is against α-iron, at room temperature, from the density at the nucleus by a straight line that is fitted to the measured shifts of 37 sites. A negative field opposes the moment. The field's orbital and dipolar parts are left out. It isn't given as a value for a metal that is under two thirds Fe or has a platinum metal, since in our tests it was 8 to 20 T too small in FeNi, FePt and FeRh, so a small one can even have the wrong sign.", "The gradients are those of the magnetic state, whose order, uneven filling of the orbitals or slight distortion can give a site a gradient or an asymmetry that the structure's symmetry forbids.", "The remaining notes are on the crystal's structure and ground state.", "r²SCAN puts the magnetic metals Cr, Fe and Co too low in energy beside many of their compounds, so one that has been made can seem unstable, most of all where that element is among its competing phases.", "r²SCAN can give a metal moments that are too large, or that the real one lacks, and can choose the wrong order."], "values": {"sites": {"Fe": {"isomer_shift_mm_per_s": 0.22, "quadrupole_splitting_mm_per_s": -0.66, "Vzz_1e21_V_per_m2": -3.63, "asymmetry": 0.74, "Vzz_axis": "along c", "contact_hyperfine_field_T": null, "spin_moment_in_atomic_sphere_μB": 1.16}}}, "structure": {"cell": {"a": 11.879, "c": 3.982}, "sites": [["Y", "1a", 0, 0, 0], ["Y", "4n", 0.2528, 0.5, 0], ["Mg", "1d", 0.5, 0.5, 0.5], ["Mg", "4j", 0.2027, 0.2027, 0], ["Fe", "4l", 0.3066, 0, 0], ["Al", "4k", 0.331, 0.331, 0.5], ["Al", "8q", 0.1127, 0.3731, 0.5], ["Si", "2f", 0, 0.5, 0], ["Si", "4m", 0.1914, 0, 0.5]], "relaxed_in": "r²SCAN", "starting_structure": "a calculated one from the Alexandria database"}, "ground_state": {"method": "r²SCAN", "program": "dft", "energy_above_hull_meV_per_atom": 126, "magnetic_order": "antiferromagnetic"}, "notes_on_the_results": {"notes": ["At Fe the calculation gives a contact hyperfine field of +1.0 T.", "By Löwdin's projections, Fe's d orbitals hold 7.18 electrons, and dxy + dx²−y² − (dxz + dyz)/2 − dz² is 0.00, with z along the axis of Vzz. These counts move charge from anions to cations, so they compare only between sites with like neighbours, and to about 0.03 electron. A positive imbalance makes Vzz more positive, but uneven p orbitals, which aren't counted, often outweigh it."]}, "run_times": {"this_property": ["r²SCAN single point with electric field gradients, 2 runs (64 atoms, spin-polarised): 68 s (90 k-points) and 99 s (54 k-points) on 16 vCPUs (Intel Xeon).", "r²SCAN single point (64 atoms, 90 k-points, spin-polarised): 2.5 min on 16 vCPUs (Intel Xeon).", "Together these used 85 vCPU-minutes."]}}